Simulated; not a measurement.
{"formula": "Sr8V6O19", "space_group": "C2", "property": "effective masses", "method": {"name": "r²SCAN+U without spin–orbit coupling or phonons, as the bare bands' conductivity masses, averaged over each edge's carriers at 300 K", "program": "The DFT code and BoltzTraP2 26.3.1"}, "notes": ["A carrier's mass is the harmonic mean over directions.", "The distance to the next band is the least at one k-point, among the states within 0.1 eV of the edge.", "A density-of-states mass is that of one band with both spins which would hold as many carriers.", "The moments are held in their order, which a real crystal may have lost at 300 K. Another order, even of nearly the same energy, can halve or double a heavy mass.", "Values are capped at 50 mₑ. A heavier mass is only rough, and the interpolation's noise can make it far too light.", "The calculated cell is nearly 2 copies of a smaller one. That folds the bands, so the next band can be the same one, brought from another wavevector.", "These masses can depend strongly on the U, and with the same U two codes differed by a quarter in one of our tests. Real carriers in such a crystal may hop as small polarons, which are left out.", "The remaining notes are on the crystal's structure and ground state.", "In our tests on oxides, the gap in r²SCAN with a U missed measured ones by 0.5 eV on average, and was about as often too wide as too narrow.", "r²SCAN+U can choose the wrong magnetic order, or give one to a crystal that really has none.", "With a U, an order of the d orbitals can distort a crystal far more than it really does."], "caution": "Some of these results are doubtful; see the notes after them.", "values": {"electron_mass_mₑ": 7.8, "electron_masses_by_direction_mₑ": {"along [10−1]": 3.4, "along [101]": 12, "along b": "over 50"}, "electron_density_of_states_mass_mₑ": 5.6, "effective_density_of_conduction_states_at_300_K_per_cm3": 3.3e+20, "distance_to_the_next_conduction_band_of_its_spin_eV": 0.06, "distance_to_the_conduction_bottom_of_the_other_spin_eV": 0.13, "hole_mass_mₑ": 2.4, "hole_masses_by_direction_mₑ": {"along [10−1]": 1.4, "along [101]": 1.9, "along b": "over 50"}, "hole_density_of_states_mass_mₑ": 1.9, "effective_density_of_valence_states_at_300_K_per_cm3": 6.4e+19, "distance_to_the_next_valence_band_of_its_spin_eV": 0.26, "distance_to_the_valence_top_of_the_other_spin_eV": 0.29}, "structure": {"cell": {"a": 5.508, "b": 27.865, "c": 5.508, "beta": 90.47}, "sites": [["Sr", "2a", 0, 0, 0], ["Sr", "2a", 0, 0.1324, 0], ["Sr", "2a", 0, 0.7281, 0], ["Sr", "2a", 0, 0.8626, 0], ["Sr", "2b", 0, 0.229, 0.5], ["Sr", "2b", 0, 0.3627, 0.5], ["Sr", "2b", 0, 0.4995, 0.5], ["Sr", "2b", 0, 0.6303, 0.5], ["V", "2a", 0, 0.2924, 0], ["V", "2a", 0, 0.4273, 0], ["V", "2a", 0, 0.57, 0], ["V", "2b", 0, 0.0729, 0.5], ["V", "2b", 0, 0.7849, 0.5], ["V", "2b", 0, 0.9385, 0.5], ["O", "2a", 0, 0.2222, 0], ["O", "2a", 0, 0.3623, 0], ["O", "2a", 0, 0.4928, 0], ["O", "2a", 0, 0.64, 0], ["O", "2b", 0, 0.1413, 0.5], ["O", "2b", 0, 0.7193, 0.5], ["O", "2b", 0, 0.9994, 0.5], ["O", "4c", 0.2314, 0.7977, 0.7304], ["O", "4c", 0.2394, 0.5674, 0.2387], ["O", "4c", 0.2404, 0.9246, 0.7403], ["O", "4c", 0.2405, 0.9245, 0.2597], ["O", "4c", 0.247, 0.7938, 0.2519], ["O", "4c", 0.2483, 0.0669, 0.2524]], "relaxed_in": "r²SCAN+U (U = 1 eV on V)", "starting_structure": "a calculated one from the Materials Project"}, "ground_state": {"method": "r²SCAN+U", "program": "dft", "energy_above_hull_meV_per_atom": 6, "magnetic_order": "ferrimagnetic"}, "notes_on_the_results": {"notes": ["Electrons: 3.38 mₑ along [10−1], 11.7 along [101] and 570 along b, with a harmonic mean of 7.83. Their density-of-states mass, that of one band with both spins which would hold as many carriers as all their valleys do, is 5.61 mₑ. At the edge's own wavevector, the next band of its spin lies 0.15 eV higher. Among the states within 0.1 eV of the edge, that vertical distance falls to about 0.06 eV. The other spin's edge lies about 0.13 eV higher.", "Holes: 1.40 mₑ along [10−1], 1.86 along [101] and over 100000 along b, with a harmonic mean of 2.39. Their density-of-states mass, that of one band with both spins which would hold as many carriers as all their valleys do, is 1.87 mₑ. At the edge's own wavevector, the next band of its spin lies 0.29 eV lower. Among the states within 0.1 eV of the edge, that vertical distance falls to about 0.26 eV. The other spin's edge lies about 0.29 eV lower.", "The gap of these bands, 0.32 eV, is well under HSE06's, 1.27, but HSE06 can overstate the gaps of such compounds, so either may be the nearer.", "The real crystal may be a metal, without these band edges.", "The remaining notes are on the crystal's structure and ground state.", "The crystal's relaxation began in space group Amm2 with 33 atoms in the primitive cell, and didn't keep that symmetry."], "on_the_method": {"known_error": "We have no test on magnets or on bands as narrow as its electrons', whose masses depend strongly on the functional and the U, and whose real carriers often hop as small polarons."}}, "run_times": {"this_property": ["r²SCAN+U single point with band energies, 5 runs (33 atoms, 112 k-points, spin-polarised): from 2.5 min (bands at 1 k-point) to 6.3 min (bands at 320 k-points) on 16 vCPUs, summing to 21 min.", "BoltzTraP2, band interpolation and Boltzmann transport (33 atoms, 11 bands, 348 irreducible k-points): 3 s on 4 vCPUs (AMD EPYC).", "Together these used 5.5 vCPU-hours."]}}